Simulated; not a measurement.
{"formula": "Ag3PS4", "space_group": "Pmn2_1", "property": "point defect", "of": {"defect": "S vacancy", "site": ["S", "4b", 0.2202, 0.6577, 0.5694]}, "method": {"name": "DD-RSH-CAM supercell at one k-point, with the atoms held where r²SCAN left them after a search in PBEsol, and corrected for its size", "program": "VASP 6.6.1, with our DFT code for the band gap and the permittivities, and pydefect 0.10.1 for the correction", "known_error": "Seven anion vacancies' levels were 0.2 eV from measured ones on average."}, "notes": ["Charges from +2 to 0 were calculated, in a supercell of 48 atoms whose images lie 9.5 Å apart. There, at one mean-value k-point, away from Γ, VASP relaxed nine defect structures with PBEsol, and then, with r²SCAN, the best at each charge that the defect held. A relaxation stops, often at its first step in the second functional, once it is predicted to gain under 4 meV more in the first or 8 meV in the second, and that gain is counted. One that runs out of steps may have up to 50 meV left. The size correction (after Kumagai and Oba) uses a static permittivity of 8.8 to 9.7 by axis. Of three sites it is on the one that is lowest at a charge of +2, by 0.06 and 0.20 eV in PBEsol. Its other charges were started only there, and on another site its levels may differ.", "Only the nearest neighbours are listed, so longer bonds may be left out.", "The remaining notes are on the crystal's structure and ground state.", "r²SCAN puts Cu's and Ag's filled d levels too high, so such a compound's gap is typically 0.6 to 1.1 eV too narrow, and can close."], "caution": "Some of these results are doubtful; see the notes after them.", "structure": {"cell": {"a": 7.64, "b": 6.902, "c": 6.518}, "sites": [["Ag", "2a", 0, 0.1469, 0], ["Ag", "4b", 0.2245, 0.3006, 0.4476], ["P", "2a", 0, 0.806, 0.4711], ["S", "2a", 0, 0.0776, 0.6022], ["S", "2a", 0, 0.8084, 0.157], ["S", "4b", 0.2202, 0.6577, 0.5694]], "relaxed_in": "r²SCAN", "starting_structure": "a measured one from the Crystallography Open Database"}, "values": {"host_band_gap_eV": 2.67, "stable_charges": [2, 1, 0], "further_charges_may_be_stable": true, "transition_levels": [{"charges": "+2/+1", "above_valence_band_eV": 0.59, "below_conduction_band_eV": 2.08}, {"charges": "+1/0", "above_valence_band_eV": 0.66, "below_conduction_band_eV": 2.01}]}, "ground_state": {"method": "r²SCAN", "program": "our DFT code", "energy_above_hull_meV_per_atom": 0, "magnetic_order": "none"}, "notes_on_the_results": {"notes": ["VASP then ran DD-RSH-CAM on three of the defect's structures and on the perfect cell, with the atoms held. Those are the states that were stable in r²SCAN or might become so, and the hybrid hasn't tested any other charge. The valence-band top is the perfect cell's highest level, moved by r²SCAN's step from its k-point to the true top, and the gap of 2.7 eV is DD-RSH-CAM's by our DFT code. DD-RSH-CAM's share of exact exchange falls from 100% at short range to 16% at long range, which is the inverse of the crystal's electronic permittivity, and is half way between at 0.4 Å.", "As the Fermi level rises through the gap, the defect's charge seems to go from +2 to +1, then 0. (+2/+1) lies 0.59 eV above the valence-band top and 2.08 eV below the conduction-band bottom. (+1/0) lies 0.66 eV above the valence-band top and 2.01 eV below the conduction-band bottom. No negative state was found to be stable in the gap.", "Counting from the valence-band top, the study from r²SCAN's energies, in HSE06's gap of 2.2 eV, has (+2/+1) at 0.39 eV; (+1/0) at 0.42 eV. That puts (+2/+1) 1.85 eV and (+1/0) 1.82 eV below HSE06's conduction-band bottom.", "At a charge of +2, its nearest P (at first 2.07 Å away) moves about 0.7 Å outwards, and its nearest Ag (at first 2.52 Å away) moves about 0.8 Å outwards. At a charge of +1, with one unpaired electron and 67% of the atoms' spin on one P and two S, one P atom nearby moves 1.1 Å away from the site, and then has 3 S at 2.05 Å. At a charge of 0, its nearest P (at first 2.07 Å away) moves about 0.25 Å inwards, and its nearest Ag (at first 2.52 Å away) moves about 0.7 Å outwards.", "No run was made at a negative charge, since the search stops where PBEsol shows no level of the defect's own for more electrons, so such a state isn't ruled out.", "The study in r²SCAN has these doubts, which the hybrid hasn't tested. A separate search, for the crystal's doping limits, found this defect lower, with a formation energy at the valence-band top of 2.98 eV at a charge of −1 and 4.71 eV at −2, though perhaps on another site. So a stable charge or a level may be missing or wrong here.", "The charge +1 is stable by only 0.04 eV, which is within this method's error, so it may not be stable at all."]}, "run_times": {"this_property": ["Our DFT code, r²SCAN DFPT permittivity and Born charges with their ground state (16 atoms, 48 k-points, further k-points of its own for the field's response): 68 s on 16 vCPUs (AMD EPYC).", "Our DFT code, RPA@r²SCAN dielectric matrix at one q-point with its ground state (16 atoms, 2 k-points, 1,434 empty bands, 150 eV screening cutoff): 40 s on 16 vCPUs (AMD EPYC).", "Our DFT code, DD-RSH-CAM single point (16 atoms, 36 k-points): 78 s on 16 vCPUs (AMD EPYC).", "Our DFT code, r²SCAN single point (16 atoms, 36 k-points): 15 s on 4 vCPUs (AMD EPYC).", "Our DFT code, HSE06 single point (16 atoms, 36 k-points): 75 s on 16 vCPUs (AMD EPYC).", "Our DFT code, r²SCAN single point with band energies (16 atoms, 54 k-points, bands at 4 k-points): 18 s on 4 vCPUs (AMD EPYC).", "Our DFT code, r²SCAN DFPT Γ-point phonons, permittivity and Born charges with their ground state (16 atoms, 48 k-points, further k-points of its own for the field's response): 1.9 min on 16 vCPUs (AMD EPYC).", "pydefect, finite-size charge corrections, 10 runs: 2 to 3 s each on 4 vCPUs (Intel Xeon), summing to 22 s.", "Its runs, timed or not, include those on the perfect crystal, and the semilocal search for the defect's structures."]}}